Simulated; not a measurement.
{"title": "Diffusion of Sc through Ag, by vacancies", "series": ["Guests in Ag, on the host's site", "Sc in elemental metals, on the host's site"], "method": "Plane-wave PAW DFT in our DFT code, in a neutral periodic cell of the ideal crystal, of fixed size, at 0 K, with no zero-point energy or spin–orbit coupling. The learned potential PET-MAD-S 1.6 proposed starting structures, and gives none of the values. r²SCAN relaxed them with quicker settings: a 2×2×2 k-mesh, a smearing of 0.2 eV, coarser grids, larger cores for a host's late metals, and plane waves that fade out around 390 eV. r²SCAN's energies are single points at those structures, on a 6×6×6 mesh (interpolated from a coarser one) with that cutoff at 450 eV and a search for lower electronic and magnetic states, and are extrapolated from a smearing of 0.1 eV to none. PBEsol, RPBE and optB86b-vdW gave single points on the coarse mesh, with spin only where r²SCAN has moments and with those structures stretched to each one's own lattice, and take r²SCAN's correction for the mesh.", "search": "The potential found 4 forms and tried 19 paths between them. r²SCAN then made 5 relaxations, screened the saddles that could matter by single points, and made 2 climbing-image elastic bands, from bent starts. No saddle's vibrations were calculated. The search allows one vacancy, within 5.3 Å of the guest, and at most one host atom on a wrong site, so it leaves out clusters of vacancies. This is diffusion through the perfect lattice, while in a real film grain boundaries are often much faster.", "definitions": "The migration barrier is the highest saddle of the lowest path found on which the guest can travel without end, over the defect's lowest form. The pair has to travel as a whole, so the vacancy must also get round the guest, or leave it and come back. A binding energy is positive where the two attract. The activation energies are the highest saddle over the lone guest on its site, with and without the cost of making the vacancy, and hold at low temperature while few guests are paired. But where a vacancy costs less than the binding energy, most guests on these sites are paired in equilibrium, so the one with equilibrium vacancies counts from the pair, and equals the migration barrier. Clusters aren't allowed for. A guest that prefers another sort of site has to pay that difference too. A removed host atom joins the host. A relaxation volume is by how much the defect would swell a free crystal, and directions are on the conventional cell's three axes.", "known_errors": "Against measurements, the main method's activation energies were 7% off on average (0.23 eV, and at worst 32% too low, for Pt in Pt) for self-diffusion in 9 metals, and 6% off on average (0.22 eV, and at worst 17% too high, for Al in Zr) for 14 solutes in Ni, W, Ti and Zr. Differences between guests in one host were off by 0.28 eV, which is 74% of their mean size, and 10 of the 11 over 0.3 eV had the right sign. That misses our mark for the differences. The barrier wasn't checked apart from the other terms. In tests, a final mesh 1.6 times as dense moved 9 barriers by 0.01 eV on average (0.4% of their size, and 0.03 eV at most), and 21 vacancies' formation energies by 0.03 eV on average (1.4% of their size, and 0.13 eV at most). Cells of twice the size moved 14 barriers by 0.09 eV on average (3.0% of their size, and 0.39 eV at most), and 12 vacancies' formation energies by 0.07 eV on average (2.3% of their size, and 0.29 eV at most). VASP in our DFT code's place moved 7 barriers by 0.01 eV on average (0.3% of their size, and 0.02 eV at most), and 4 vacancies' formation energies by 0.01 eV on average (0.3% of their size, and 0.02 eV at most). The search can miss a lower path or form. Of 53 routes that a test searched again, twice as hard and with other potentials, 4 ended with a saddle or a resting form over 0.1 eV lower, and 2 with one that much higher, by up to 23% of the barrier. Binding energies are less sure in proportion. The denser mesh moved 7 of them by 0.03 eV on average (9% of their size, and 0.06 eV at most), and the larger cells moved 10 by 0.04 eV (10%, and 0.14 eV at most).", "host": {"name": "Ag", "structure": "face-centred cubic", "space_group": "Fm-3m (225)", "r²SCAN lattice constants, Å": [4.105, 4.105, 4.105], "r²SCAN bulk modulus, GPa": 104, "supercell": "108 sites, at least 12.31 Å from their images"}, "values": {"migration barrier, eV": {"r²SCAN": 0.59, "PBEsol": 0.69, "RPBE": 0.59, "optB86b-vdW": 0.64}, "vacancy's formation energy, eV": {"r²SCAN": 0.84, "PBEsol": 0.99, "RPBE": 0.64, "optB86b-vdW": 0.95}, "activation energy with equilibrium vacancies, eV": {"r²SCAN": 1.42, "PBEsol": 1.74, "RPBE": 1.2, "optB86b-vdW": 1.59}, "binding energy of the lowest pair, eV": {"r²SCAN": 0.02, "PBEsol": -0.05, "RPBE": 0.03, "optB86b-vdW": -0.01}, "activation energy at a fixed concentration of vacancies, eV": {"r²SCAN": 0.58, "PBEsol": 0.75, "RPBE": 0.56, "optB86b-vdW": 0.65}, "r²SCAN binding energy of a pair 5.03 Å apart, eV": 0.02, "the path's highest hop that moves the guest": {"in which": "the guest moves 2.63 Å", "its top over the lowest pair, eV": {"r²SCAN": 0.58, "PBEsol": 0.64, "RPBE": 0.59, "optB86b-vdW": 0.64}}, "directions": "That barrier is for travel in all three dimensions.", "agreement": "r²SCAN, PBEsol, RPBE and optB86b-vdW put the migration barrier from 0.59 to 0.69 eV, a spread of 17% of r²SCAN's value."}, "rates": {"about": "Each is log₁₀ of a rate in s⁻¹, as ν exp(−E/kT) with that functional's energy. ν is 1.8 THz, the frequency in a sine-shaped well of the limiting hop's r²SCAN height, length and mass. That leaves out the entropy and the number of equivalent hops, which can add two or more decades, and an error of 0.1 eV is 0.75 decades at 400 °C.", "one pair's passages over the highest saddle": {"100 °C": {"r²SCAN": 4.2, "PBEsol": 2.9, "RPBE": 4.2, "optB86b-vdW": 3.7}, "400 °C": {"r²SCAN": 7.8, "PBEsol": 7.1, "RPBE": 7.8, "optB86b-vdW": 7.5}, "800 °C": {"r²SCAN": 9.5, "PBEsol": 9.0, "RPBE": 9.5, "optB86b-vdW": 9.3}}, "one guest atom's, with equilibrium vacancies": {"100 °C": {"r²SCAN": -6.9, "PBEsol": -11.2, "RPBE": -3.9, "optB86b-vdW": -9.3}, "400 °C": {"r²SCAN": 1.6, "PBEsol": -0.8, "RPBE": 3.3, "optB86b-vdW": 0.3}, "800 °C": {"r²SCAN": 5.6, "PBEsol": 4.1, "RPBE": 6.6, "optB86b-vdW": 4.8}}}, "the lowest form, in r²SCAN": {"form": "The guest is on a site of Ag, 0.02 Å from its centre. Empty site: Ag (5.0 Å from the guest).", "guest's nearest atoms' distances, Å": {"Ag": [2.91, 2.92, 2.92, 2.92, 2.92, 2.92, 2.92, 2.93, 2.93, 2.93, 2.93, 2.93]}, "guest's Bader charge, e": 1.61, "guest's Bader volume, Å³": 11.2, "guest's moment, μB": 0.0, "relaxation volume, Å³": -2.3, "atoms around the guest (x y z from it, Å)": "Ag -2.06 -0.01 -2.06; Ag 2.06 -2.06 0.00; Ag 0.00 -2.06 2.06; Ag 0.00 2.07 -2.06; Ag -2.06 2.07 0.00; Ag -2.06 0.01 2.07; Ag 2.07 0.01 -2.06; Ag 2.07 0.01 2.07; Ag 0.01 2.07 2.07; Ag 2.07 2.07 0.01; Ag -0.02 -2.09 -2.06; Ag -2.06 -2.09 -0.02"}, "the highest saddle, in r²SCAN": {"on a hop in which": "an atom of Ag moves 2.78 Å", "that atom's nearest atoms' distances, Å": {"Ag": [2.68, 2.68, 2.69, 2.69, 3.09, 3.13, 3.15], "Sc": [3.11]}, "guest's nearest atoms' distances, Å": {"Ag": [2.87, 2.88, 2.88, 2.91, 2.94, 2.94, 2.97, 2.97, 2.97, 2.97, 3.02, 3.11]}, "guest's Bader charge, e": 1.61, "guest's Bader volume, Å³": 11.5, "guest's moment, μB": 0.0, "relaxation volume, Å³": 0.9, "atoms around the guest (x y z from it, Å)": "Ag -2.03 -2.02 0.00; Ag 1.97 0.09 2.09; Ag 1.97 0.09 -2.09; Ag 1.96 2.15 0.00; Ag -0.12 -1.91 2.23; Ag -0.12 -1.91 -2.23; Ag -2.15 0.11 2.05; Ag -2.15 0.11 -2.05; Ag -0.08 2.16 -2.05; Ag -0.08 2.16 2.05; Ag -2.12 2.15 0.00; Ag 0.97 -2.95 0.00"}, "path": {"about": "Energies here are r²SCAN's with the quicker settings, over form A, which is the lowest with the final ones. These hops can be repeated without end, and each round advances the guest by 1.45 Å along [1 0 1] on average.", "forms": {"A": {"energy, eV": 0.0, "form": "The guest is on a site of Ag, 0.02 Å from its centre. Empty site: Ag (5.0 Å from the guest)."}, "B": {"energy, eV": 0.04, "form": "The guest is on a site of Ag, 0.01 Å from its centre. Empty site: Ag (4.1 Å from the guest)."}, "C": {"energy, eV": 0.07, "form": "The guest is on a site of Ag, 0.14 Å from its centre. Empty site: Ag (2.8 Å from the guest)."}}, "hops": [{"from": "B", "to": "C", "in which": "an atom of Ag moves 2.78 Å", "top, eV": 0.58}, {"from": "C", "to": "C", "in which": "the guest moves 2.63 Å", "top, eV": 0.61}, {"from": "C", "to": "B", "in which": "an atom of Ag moves 2.78 Å", "top, eV": 0.58}]}, "run_times": ["r²SCAN relaxation of the perfect supercell, in our DFT code (108 atoms): 87 s on 16 vCPUs (AMD EPYC).", "r²SCAN single points at the full cutoff, on the fine mesh with a search for lower electronic states, and on the coarse mesh, in our DFT code, 7 runs (107 to 108 atoms): 39 to 65 s each on one H100.", "single points in PBEsol, RPBE, optB86b-vdW, in our DFT code, 4 runs (107 to 108 atoms): 10 to 26 s each on one H100.", "relaxations of a reference crystal or molecule in each functional, in our DFT code, 4 runs (1 to 2 atoms): 8 to 20 s each on 8 vCPUs (AMD EPYC, Intel Xeon).", "a search for forms and paths with the learned potential PET-MAD-S 1.6, which only proposes structures (107 atoms): 204 s on 8 vCPUs (Intel Xeon).", "a stretch of the search for the lowest path, which is many r²SCAN relaxations and elastic bands, in our DFT code (107 atoms): 55 s on one H100.", "a search for single sites' forms with the learned potential PET-MAD-S 1.6, which only proposes structures, 2 runs (107 to 108 atoms): 70 to 145 s each on 4 vCPUs (AMD EPYC, Intel Xeon).", "r²SCAN relaxations of one site, in our DFT code, 2 runs (107 to 108 atoms): 76 to 118 s each on 8 vCPUs (AMD EPYC, AMD EPYC 9755)."]}